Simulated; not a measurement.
{"formula": "C10H24N2O4", "space_group": "C2/m", "property": "spin–orbit splittings at the band edges", "method": {"name": "r²SCAN with spin–orbit coupling", "program": "dft", "known_error": "In our tests on 11 semiconductors with no atom heavier than tellurium, r²SCAN's split-off energies were typically 5% under the measured ones (in Carrier and Wei, arXiv:cond-mat/0403409), while its gaps are usually too narrow, and its spin splittings have had only one test against measurement (Sakano et al., arXiv:1205.3005)."}, "notes": ["The bands, and so the gap, were made self-consistent with spin–orbit coupling, with no atom moved.", "The crystal has an inversion, which with time reversal keeps every level twofold, so no band's spins are split.", "Coordinates of k are in the reciprocal axes of the conventional cell.", "The remaining notes are on the crystal's structure and ground state.", "In a crystal of molecules, the gap in r²SCAN+rVV10 was typically 35 to 45% narrower than by G₀W₀ in our tests."], "structure": {"cell": {"a": 11.184, "b": 7.644, "c": 8.585, "beta": 113.65}, "sites": [["C", "4g", 0, 0.1023, 0], ["C", "4i", 0.2612, 0, 0.725], ["C", "4i", 0.388, 0, 0.6984], ["C", "8j", 0.181, 0.1639, 0.6511], ["H", "4i", 0.2141, 0, 0.9388], ["H", "4i", 0.3665, 0, 0.5627], ["H", "8j", 0.0538, 0.3839, 0.2444], ["H", "8j", 0.0929, 0.1653, 0.6763], ["H", "8j", 0.153, 0.167, 0.5139], ["H", "8j", 0.1495, 0.3873, 0.0329], ["H", "8j", 0.2373, 0.2817, 0.707], ["O", "8j", 0.0902, 0.1758, 0.9729], ["N", "4i", 0.2972, 0, 0.9136]], "relaxed_in": "r²SCAN+rVV10", "starting_structure": "a measured one from the Crystallography Open Database"}, "values": {"r²SCAN_gap_without_the_coupling_eV": 4.08, "r²SCAN_gap_with_the_coupling_eV": 4.08, "valence_top_at": "near k = (0.01, 0.37, 0.03)", "conduction_bottom_at": "Γ", "valence_spin_splitting_meV": 0, "valence_spin_splitting_coefficient_α_eV_Å": 0, "conduction_spin_splitting_meV": 0, "conduction_spin_splitting_coefficient_α_eV_Å": 0}, "ground_state": {"method": "r²SCAN+rVV10", "program": "dft", "energy_above_hull_meV_per_atom": 57, "magnetic_order": "none"}, "notes_on_the_results": {"notes": ["Without the coupling, neither edge is a threefold level that lies clear of the other bands, so no split-off energy is given.", "The remaining notes are on the crystal's structure and ground state.", "Its volume ends 8% smaller and its cell's c ends 8% shorter than in the measured structure from which it began. The calculation leaves out thermal and zero-point expansion."]}, "run_times": {"this_property": ["r²SCAN single point (40 atoms, 30 k-points): 10 s on 4 vCPUs (AMD EPYC).", "r²SCAN single point (40 atoms, 147 k-points): 9 s on 16 vCPUs (AMD EPYC).", "r²SCAN single point with band energies, 2 runs (40 atoms, 30 k-points): 6 s (bands at 37 k-points) and 9 s (bands at 69 k-points) on 16 vCPUs (AMD EPYC).", "r²SCAN+SOC single point with band energies (40 atoms, 30 k-points, with a search for the band edges over many further k-points): 17 s on 16 vCPUs (AMD EPYC).", "Together these used 12 vCPU-minutes."]}}